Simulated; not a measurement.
{"formula": "SrYAgTe3", "space_group": "Cmcm", "property": "electric field gradients and quadrupole couplings", "method": {"name": "r²SCAN+rVV10", "program": "dft", "known_error": "In our tests on 74 crystals, 83 quadrupole couplings of various elements lay typically 10% from the measured ones, and within 25% four times in five, though small ones can be far off."}, "notes": ["The gradients are for atoms at rest. Vzz is the tensor's principal value of largest size. A coupling is the size of eQVzz/h, for the isotope's tabulated quadrupole moment Q (Stone, IAEA, INDC(NDS)-0833, 2021). A site's number counts its element's sites in the structure's order.", "Spin–orbit coupling is left out, which can move the gradients at and beside Te. In our tests it moved some heavy elements' by next to nothing, and Bi's in Bi₂Se₃ by over half.", "The remaining notes are on the crystal's structure and ground state.", "r²SCAN+rVV10 puts Cu's and Ag's filled d levels too high, so such a compound's gap is typically 0.6 to 1.1 eV too narrow, and can close.", "With spin–orbit coupling a gap in r²SCAN+rVV10 is usually too narrow, so it needn't be nearer the real one than the gap without."], "caution": "The crystal's structure or ground state is in some doubt; see the notes after the results.", "values": {"sites": {"Ag": {"Vzz_1e21_V_per_m2": 2.13, "asymmetry": 0.33}, "Sr": {"Vzz_1e21_V_per_m2": -2.23, "asymmetry": 0.24, "Vzz_axis": "along a", "isotope": "87Sr", "quadrupole_coupling_size_MHz": 16.5, "highest_NQR_line_MHz": 2.73}, "Y": {"Vzz_1e21_V_per_m2": 2.05, "asymmetry": 0.63}, "Te1": {"Vzz_1e21_V_per_m2": -10.0, "asymmetry": 0.12}, "Te2": {"Vzz_1e21_V_per_m2": 13.6, "asymmetry": 0.24}}}, "structure": {"cell": {"a": 4.409, "b": 14.651, "c": 11.358}, "sites": [["Ag", "4c", 0, 0.4717, 0.25], ["Sr", "4c", 0, 0.7599, 0.25], ["Y", "4a", 0, 0, 0], ["Te", "4c", 0, 0.0892, 0.25], ["Te", "8f", 0, 0.3571, 0.0556]], "relaxed_in": "r²SCAN+rVV10", "starting_structure": "a calculated one, made by putting other elements into a structure from the Materials Project or the Crystallography Open Database and relaxing it with the learned potential PET-OMat"}, "ground_state": {"method": "r²SCAN+rVV10", "program": "dft", "energy_above_hull_meV_per_atom": 11, "magnetic_order": "none"}, "notes_on_the_results": {"notes": ["The remaining notes are on the crystal's structure and ground state.", "The crystal lies 11 meV per atom above another structure of this formula, one from OQMD in space group Pnma."]}, "run_times": {"this_property": ["r²SCAN+rVV10 single point with electric field gradients (12 atoms, 120 k-points): 20 s on 4 vCPUs (AMD EPYC)."]}}